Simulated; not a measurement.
{"formula": "Ba3Rh4Sn16", "space_group": "I4/mmm", "property": "orbital make-up of the electronic states", "method": {"name": "r²SCAN, with Löwdin's projections of the states", "program": "our DFT code", "known_error": "In our tests on 61 crystals, our DFT code and VASP agreed within 0.05 eV on a centre and 1 point on a share nine times in ten, but another choice of orbitals often changes a share by 10 to 60% of itself, and typically moves a centre by 0.1 eV, or by 0.3 for an early metal's d and 0.7 for a metal's p."}, "notes": ["Our DFT code projects the states on free atoms' orbitals, made orthogonal by Löwdin's method, and our own script averages over energy, so counts and shares are approximate.", "A shell's centre is the mean energy of the middle 80% of its filled states, over all its element's atoms, and its marks are the means around their 10% and 90% points. Its count includes its share of the bonds, so a formally empty shell has one too.", "Energies are from the Fermi level, and states are counted down to −12 eV, or −17 for Ba 5p, Sn 5s and Sn 5p. A shell may have gaps between its marks, so its centre is a mean and needn't be a level. Weight in a distant band can pull a mark far out, and the centre too.", "Densities of states are of both spins, and are converged to about 5%, except beside narrow peaks and in dips. Those at the Fermi level are averaged over about 0.1 eV, so beside a steep edge they take in its tail.", "The rest of the states lies in shells that aren't named, such as most elements' outer s, or in no orbital, as between the atoms. Most metals' empty p shells aren't projected on, so their neighbours' counts and shares take in part of that weight.", "The empty d shell of Ba is projected on for the shares, and not for the counts.", "The d shell of Ba is wide enough to take in part of the neighbours' states, so its weight at the Fermi level can be too high.", "These states are calculated without spin–orbit coupling, which would split Ba 5p and Sn 5p.", "The remaining notes are on the crystal's structure and ground state.", "r²SCAN puts grey tin, the reference for Sn, about 0.1 eV per atom too far below white tin, the metal (against the real difference in Mehl et al., arXiv:2010.07168). So a metal's formation energy can be about 0.1 eV too high for each Sn atom, as our fit to measured intermetallics also finds, with a wide scatter. That changes its energy above the hull only where elemental Sn is a competing phase."], "structure": {"cell": {"a": 7.154, "c": 24.516}, "sites": [["Ba", "2a", 0, 0, 0], ["Ba", "4d", 0, 0.5, 0.25], ["Rh", "8g", 0, 0.5, 0.0889], ["Sn", "4e", 0, 0, 0.1976], ["Sn", "4e", 0, 0, 0.3108], ["Sn", "8j", 0.2136, 0.5, 0], ["Sn", "16m", 0.2433, 0.2433, 0.1241]], "relaxed_in": "r²SCAN", "starting_structure": "a guess, made by putting other elements into another crystal's structure, and relaxing or resizing it with learned potentials"}, "values": {"filled_shells": {"Ba 5p": {"electrons_per_atom": 6.0, "centre_eV": -14.26, "lower_mark_eV": -14.4, "upper_mark_eV": -14.1}, "Rh 4d": {"electrons_per_atom": 8.5, "centre_eV": -2.6, "lower_mark_eV": -4.3, "upper_mark_eV": -1.2}, "Sn 5s": {"electrons_per_atom": 1.5, "centre_eV": -7.27, "lower_mark_eV": -9.9, "upper_mark_eV": -2.4}, "Sn 5p": {"electrons_per_atom": 2.6, "centre_eV": -3.08, "lower_mark_eV": -7.7, "upper_mark_eV": -0.7}}, "states_at_the_fermi_level_per_eV_per_atom": 0.45, "mean_states_per_eV_per_atom_in_ranges_from_the_fermi_level": {"−1.5 to 0 eV": 0.51, "−0.3 to 0 eV": 0.41, "0 to 0.3 eV": 0.45, "0 to 1.5 eV": 0.37}, "shares_at_the_fermi_level_percent": {"Sn 5p": 60, "Rh 4d": 16, "Sn 5s": 10, "Ba 5d": 8, "the rest": 6}, "states_at_the_fermi_level_per_eV_per_atom_of_its_element": {"Ba 5d": 0.29, "Rh 4d": 0.4, "Sn 5s": 0.067, "Sn 5p": 0.38}}, "ground_state": {"method": "r²SCAN", "program": "our DFT code", "energy_above_hull_meV_per_atom": 44, "magnetic_order": "none"}, "notes_on_the_results": {"notes": ["Within 1.5 eV of the Fermi level the density of states, per eV and atom and averaged over about 0.1 eV, is highest (0.66) at −0.85 eV. Within 1.5 eV of the Fermi level it is lowest (0.21) at +0.75 eV."]}, "run_times": {"this_property": ["Our DFT code, r²SCAN single point with density of states, 2 runs (23 atoms, 5×5×5 k-mesh, 10×10×10 k-mesh for the density of states): 2.4 to 3.1 min each on 16 vCPUs (Intel Xeon).", "Of these, the runs added for the analysis of the shells (methods run: r²SCAN) used 50 vCPU-minutes.", "Of these, the runs added for the analysis of the Fermi level (methods run: r²SCAN) used 38 vCPU-minutes.", "A calculation may also rest on runs that weren't added for it."]}}